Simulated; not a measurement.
{"formula": "CuC3N3H4Cl", "space_group": "P-1", "property": "orbital make-up of the electronic states", "method": {"name": "r²SCAN+rVV10, with Löwdin's projections of the states", "program": "our DFT code", "known_error": "In our tests on 61 crystals, our DFT code and VASP agreed within 0.05 eV on a centre and 1 point on a share nine times in ten, but another choice of orbitals often changes a share by 10 to 60% of itself, and typically moves a centre by 0.1 eV, or by 0.3 for an early metal's d and 0.7 for a metal's p."}, "notes": ["Our DFT code projects the states on free atoms' orbitals, made orthogonal by Löwdin's method, and our own script averages over energy, so counts and shares are approximate.", "A shell's centre is the mean energy of the middle 80% of its filled states, over all its element's atoms, and its marks are the means around their 10% and 90% points. Its count includes its share of the bonds, so a formally empty shell has one too.", "Energies are from the valence-band top, and states are counted down to −12 eV. A shell may have gaps between its marks, so its centre is a mean and needn't be a level. Weight in a distant band can pull a mark far out, and the centre too.", "The shares of the highest filled and the lowest empty state are means over any states that are degenerate with them. Those within 0.3 eV can differ, since a flatter band nearby can outweigh that state.", "The rest of the states lies in shells that aren't named, such as most elements' outer s, or in no orbital, as between the atoms. Most metals' empty p shells aren't projected on, so their neighbours' counts and shares take in part of that weight.", "The remaining notes are on the crystal's structure and ground state.", "r²SCAN binds monovalent Cu in halides too weakly against divalent Cu and the metal, by 0.3 to 0.5 eV for each Cu atom in our tests against measurement. So it makes the real CuCl, CuBr and CuI unstable, and halides with less Cu too stable.", "r²SCAN+rVV10 puts Cu's and Ag's filled d levels too high, so such a compound's gap is typically 0.6 to 1.1 eV too narrow, and can close."], "caution": "Some of these results are doubtful; see the notes after them.", "values": {"filled_shells": {"Cu 3d": {"electrons_per_atom": 9.7, "centre_eV": -0.75, "lower_mark_eV": -3.0, "upper_mark_eV": -0.1}, "C 2p": {"electrons_per_atom": 2.3, "centre_eV": -7.06, "lower_mark_eV": -10.0, "upper_mark_eV": -3.5}, "N 2p": {"electrons_per_atom": 2.8, "centre_eV": -6.19, "lower_mark_eV": -9.3, "upper_mark_eV": -3.5}, "H 1s": {"electrons_per_atom": 0.6, "centre_eV": -7.71, "lower_mark_eV": -10.2, "upper_mark_eV": -5.2}, "Cl 3p": {"electrons_per_atom": 5.7, "centre_eV": -3.58, "lower_mark_eV": -4.6, "upper_mark_eV": -1.5}}, "shares_within_0.3_eV_of_the_valence_band_top_percent": {"Cu 3d": 77, "Cl 3p": 11, "N 2p": 6, "C 2p": 1, "the rest": 4}, "shares_within_0.3_eV_of_the_conduction_band_bottom_percent": {"C 2p": 49, "N 2p": 38, "Cu 3d": 2, "H 1s": 2, "Cl 3p": 1, "the rest": 9}, "shares_of_the_highest_filled_state_percent": {"Cu 3d": 70, "Cl 3p": 13, "N 2p": 7, "C 2p": 4, "the rest": 5}, "shares_of_the_lowest_empty_state_percent": {"C 2p": 56, "N 2p": 30, "H 1s": 2, "Cu 3d": 1, "the rest": 11}}, "structure": {"cell": {"a": 6.503, "b": 6.576, "c": 6.653, "alpha": 81.19, "beta": 66.52, "gamma": 87.49}, "sites": [["Cu", "2i", 0.0062, 0.2683, 0.4738], ["C", "2i", 0.2579, 0.8032, 0.7881], ["C", "2i", 0.3009, 0.1343, 0.7116], ["C", "2i", 0.456, 0.0472, 0.1063], ["N", "2i", 0.1222, 0.8714, 0.6906], ["N", "2i", 0.1487, 0.0843, 0.6436], ["N", "2i", 0.3739, 0.9626, 0.8023], ["H", "2i", 0.28, 0.6453, 0.8477], ["H", "2i", 0.3065, 0.9628, 0.2288], ["H", "2i", 0.3665, 0.2874, 0.6928], ["H", "2i", 0.4163, 0.2088, 0.077], ["Cl", "2i", 0.2804, 0.533, 0.2952]], "relaxed_in": "r²SCAN+rVV10", "starting_structure": "a measured one from the Crystallography Open Database"}, "ground_state": {"method": "r²SCAN+rVV10", "program": "our DFT code", "energy_above_hull_meV_per_atom": 238, "magnetic_order": "none"}, "notes_on_the_results": {"notes": ["What a shell has below the lowest energy that is counted, as in the 2s bands of N, O and F, is left out, so its count can be short. That limit may run through a band here, so the marks and centres of H 1s may depend on it.", "The remaining notes are on the crystal's structure and ground state.", "Its volume ends 6% smaller than in the measured structure from which it began. The calculation leaves out thermal and zero-point expansion."]}, "run_times": {"this_property": ["Our DFT code, r²SCAN+rVV10 single point with density of states (24 atoms, 80 k-points, 810-point k-mesh for the density of states): 48 s on 16 vCPUs (AMD EPYC)."]}}